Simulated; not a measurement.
{"formula": "Ca2MnAl2Si3O12(OH)", "space_group": "P2_1/m", "property": "refractive index and optical absorption", "method": {"name": "r²SCAN+U by independent particles, moved to HSE06's gap, without excitons, local fields, phonons or spin–orbit coupling", "program": "dft", "known_error": "We have no test on magnets, and in our tests on 54 other crystals with direct gaps over 1.2 eV, it missed the refractive index measured below the gap by 3% on average."}, "notes": ["In a magnet one shift for all transitions is crude, and those within an ion's own shell, which colour many such crystals, are missing.", "The onsets share the error of HSE06's gap. In our tests on 44 magnetic insulators of 3d metals, HSE06 missed the measured gap, mostly an edge of absorption, by 0.7 eV on average, and was usually too wide.", "The remaining notes are on the crystal's structure and ground state.", "In our tests on oxides, the gap in r²SCAN with a U missed measured ones by 0.5 eV on average, and was about as often too wide as too narrow.", "r²SCAN+U can choose the wrong magnetic order, or give one to a crystal that really has none."], "caution": "Some of these results are doubtful; see the notes after them.", "values": {"refractive_index_at_long_wavelengths": 1.72, "electronic_permittivity": 2.97, "refractive_index_at_589_nm": 1.74, "refractive_index_at_589_nm_by_polarisation": {"at 9° from c": 1.72, "along b": 1.72, "nearly perpendicular to the bc plane": 1.79}, "birefringence_at_long_wavelengths": 0.064, "birefringence_at_589_nm": 0.076, "abbe_number": 43, "onset_of_direct_absorption_at_1_per_μm_eV": 3.49, "onset_above_band_gap_eV": 0.03, "onset_of_direct_absorption_at_10_per_μm_eV": 4.74, "direct_absorption_at_589_nm_per_μm": 0, "efficiency_of_an_ideal_solar_cell_0.5_μm_thick_by_direct_absorption_percent": 0.7}, "structure": {"cell": {"a": 8.834, "b": 5.698, "c": 10.131, "beta": 115.55}, "sites": [["Ca", "2e", 0.2473, 0.25, 0.3482], ["Ca", "2e", 0.4034, 0.25, 0.0713], ["Mn", "2e", 0.2959, 0.25, 0.7219], ["Al", "2a", 0, 0, 0], ["Al", "2c", 0, 0, 0.5], ["H", "2e", 0.0605, 0.25, 0.83], ["Si", "2e", 0.6602, 0.25, 0.4547], ["Si", "2e", 0.6833, 0.25, 0.7734], ["Si", "2e", 0.8138, 0.25, 0.1806], ["O", "2e", 0.0604, 0.25, 0.6322], ["O", "2e", 0.0891, 0.25, 0.934], ["O", "2e", 0.4882, 0.25, 0.3139], ["O", "2e", 0.5295, 0.25, 0.8178], ["O", "2e", 0.6104, 0.25, 0.5941], ["O", "2e", 0.9312, 0.25, 0.0915], ["O", "2e", 0.9554, 0.25, 0.3554], ["O", "4f", 0.2025, 0.5177, 0.1652], ["O", "4f", 0.2295, 0.5102, 0.5316], ["O", "4f", 0.3079, 0.5218, 0.8575]], "relaxed_in": "r²SCAN+U (U = 1.7 eV on Mn)", "starting_structure": "a calculated one from the Materials Project"}, "ground_state": {"method": "r²SCAN+U", "program": "dft", "energy_above_hull_meV_per_atom": 0, "magnetic_order": "antiferromagnetic"}, "notes_on_the_results": {"notes": ["Every transition is moved up by 1.48 eV, which makes the least direct gap 3.49 eV, as in HSE06. The band gap in HSE06 is 3.46 eV, and without phonons nothing is absorbed between the two.", "The transition across r²SCAN+U's least direct gap is weak: its Kane energy 2|p|²/m is 0.02 eV, as a mean over polarisations. That is summed over the 2 transitions within about 0.03 eV of the lowest. No transition at that point up to 3.0 eV higher has a mean Kane energy of 1 eV.", "Some polarisation reaches 1 per μm at 3.49 eV, but from 3.81 to 4.19 eV none does, and only at 4.51 eV do they all. The first polarisation lies at 55° from a and the last at 4° from b, 55° apart. In between, the strongest absorption falls back to 0.00 per μm, at 3.92 eV.", "Up to 10 eV, the mean ε₂, smoothed, has peaks of 0.59 at 4.8 eV, 0.82 at 6.6 eV and 1.0 at 8.0 eV.", "A weaker band lies below the main absorption, and the onset at 1 per μm may be either's."]}, "run_times": {"this_property": ["HSE06 single point with band energies (88 atoms, 6 k-points, bands at 7 k-points, spin-polarised): 2.8 min on 32 vCPUs (AMD EPYC).", "r²SCAN+U single point with independent-particle optics (88 atoms, 48 k-points, 278 empty bands, spin-polarised): 75 min on 32 vCPUs (AMD EPYC).", "r²SCAN+U single point with independent-particle optics (88 atoms, 48 k-points, 1 k-point for the optics, 175 empty bands, spin-polarised): 9.7 min on 16 vCPUs (AMD EPYC).", "Together these used 44 vCPU-hours."]}}